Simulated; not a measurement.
{"formula": "Nb2PdSe2S4", "space_group": "C2/m", "property": "dielectric response", "method": {"name": "r²SCAN perturbation theory for the field, and r²SCAN+rVV10 finite displacements for the vibrations, at 0 K", "program": "dft", "known_error": "In our tests against measurements, in r²SCAN, electronic permittivities were typically 5% off (81 crystals)."}, "notes": ["HSE06, or a U, can also open a gap in a crystal that is really a metal, and an insulator's response then doesn't apply to it."], "values": {"static_permittivity": null, "electronic_permittivity": null, "ionic_permittivity": null, "refractive_index": null, "principal_refractive_indices": null, "birefringence": null, "reflectance_below_the_gap": null, "electronic_polarisability_Å3_per_formula_unit": null, "static_permittivity_tensor": null, "electronic_permittivity_tensor": null, "born_charges_e": null, "infrared_active_frequencies_cm-1": null, "permittivity_that_each_adds": null, "other_optical_frequencies_cm-1": null, "highest_polar_longitudinal_frequency_cm-1": null}, "structure": {"cell": {"a": 12.242, "b": 3.327, "c": 10.408, "beta": 118.77}, "sites": [["Pd", "2a", 0, 0, 0], ["Nb", "4i", 0.3124, 0, 0.7025], ["Se", "4i", 0.2287, 0, 0.1321], ["S", "4i", 0.0166, 0, 0.2333], ["S", "4i", 0.3399, 0, 0.4681]], "relaxed_in": "r²SCAN+rVV10", "starting_structure": "a calculated one from the Open Quantum Materials Database"}, "ground_state": {"method": "r²SCAN+rVV10", "program": "dft", "energy_above_hull_meV_per_atom": 15, "magnetic_order": "none"}, "notes_on_the_results": {"notes": ["No permittivity is given. In r²SCAN+rVV10 the crystal has no gap, so it screens a steady field completely.", "The crystal has no gap in r²SCAN+rVV10, and a separate run found one of 0.11 eV in HSE06."]}}